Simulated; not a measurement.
{"formula": "Pt5Ag3", "space_group": "Amm2", "property": "electric field gradients and quadrupole couplings", "method": {"name": "r²SCAN", "program": "dft", "known_error": "In our tests on 74 crystals, 83 quadrupole couplings of various elements lay typically 10% from the measured ones, and within 25% four times in five, though small ones can be far off."}, "notes": ["Spin–orbit coupling is left out, which can move the gradients at and beside Pt. In our tests it moved some heavy elements' by next to nothing, and Bi's in Bi₂Se₃ by over half."], "caution": "Some of these results are doubtful; see the notes after them.", "structure": {"cell": {"a": 2.778, "b": 16.082, "c": 5.684}, "sites": [["Pt", "2a", 0, 0, 0], ["Pt", "4d", 0, 0.2472, 0.469], ["Pt", "4e", 0.5, 0.1298, 0.218], ["Ag", "2a", 0, 0, 0.4806], ["Ag", "4e", 0.5, 0.1226, 0.7272]], "relaxed_in": "r²SCAN", "starting_structure": "a calculated one from the Alexandria database"}, "values": {"sites": null}, "ground_state": {"method": "r²SCAN", "program": "dft", "energy_above_hull_meV_per_atom": 26, "magnetic_order": "none"}, "notes_on_the_results": {"notes": ["The gradients are for atoms at rest. Vzz is the tensor's principal value of largest size, in 10²¹ V/m², and η its asymmetry. A site's number counts its element's sites in the structure's order. None is given as a value, since a gradient at Pt didn't settle.", "At Pt1, Vzz = +1.74 along b and η = 0.52. A coarser mesh of k-points changes it by 12%.", "The gradient at Pt2 didn't settle, since its Vzz of about −2.59 changes by 0.65 on a coarser mesh of k-points.", "At Pt3, Vzz = +1.74 along a (towards a neighbouring Pt) and η = 0.53. A coarser mesh of k-points changes it by 14%.", "By Löwdin's projections, Pt1's d orbitals hold 9.10 electrons, and dxy + dx²−y² − (dxz + dyz)/2 − dz² is +0.05, with z along the axis of Vzz; Pt3's d orbitals hold 9.02 electrons, and dxy + dx²−y² − (dxz + dyz)/2 − dz² is +0.12, with z along the axis of Vzz. These counts move charge from anions to cations, so they compare only between sites with like neighbours, and to about 0.03 electron. A positive imbalance makes Vzz more positive, but uneven p orbitals, which aren't counted, often outweigh it.", "Vzz at other sites: Ag1 −3.13, Ag2 −3.28.", "At another element's site that isn't called unsure, a coarser mesh of k-points may change the gradient by up to a quarter, or by 0.04 × 10²¹ V/m² where it is small."]}, "run_times": {"this_property": ["r²SCAN single point with electric field gradients, 2 runs (8 atoms, 800 eV cutoff): 57 s (1,440 k-points) and 1.7 min (3,000 k-points) on 16 vCPUs (AMD EPYC).", "r²SCAN single point (8 atoms, 648 k-points): 59 s on 4 vCPUs (AMD EPYC).", "Together these used 47 vCPU-minutes."]}}